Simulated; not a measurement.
{"formula": "ScZnGaSn", "space_group": "Pmmm", "property": "electric field gradients and quadrupole couplings", "method": {"name": "r²SCAN", "program": "dft", "known_error": "In our tests on 74 crystals, 83 quadrupole couplings of various elements lay typically 10% from the measured ones, and within 25% four times in five, though small ones can be far off."}, "notes": ["The gradients are for atoms at rest. Vzz is the tensor's principal value of largest size. A coupling is the size of eQVzz/h, for the isotope's tabulated quadrupole moment Q (Stone, IAEA, INDC(NDS)-0833, 2021).", "Spin–orbit coupling is left out, which can move the gradients at and beside Sn. In our tests it moved some heavy elements' by next to nothing, and Bi's in Bi₂Se₃ by over half.", "The remaining notes are on the crystal's structure and ground state.", "r²SCAN puts grey tin, the reference for Sn, about 0.1 eV per atom too far below white tin, the metal (against the real difference in Mehl et al., arXiv:2010.07168). So a metal's formation energy can be about 0.1 eV too high for each Sn atom, as our fit to measured intermetallics also finds, with a wide scatter. That changes its energy above the hull only where elemental Sn is a competing phase."], "caution": "Some of these results are doubtful; see the notes after them.", "values": {"sites": {"Sc": {"Vzz_1e21_V_per_m2": -0.74, "asymmetry": 0.64, "isotope": "45Sc", "quadrupole_coupling_size_MHz": 3.95, "highest_NQR_line_MHz": 0.809}, "Zn": {"Vzz_1e21_V_per_m2": 2.51, "asymmetry": 0.1, "isotope": "67Zn", "quadrupole_coupling_size_MHz": 7.4, "highest_NQR_line_MHz": 2.21}, "Ga": {"Vzz_1e21_V_per_m2": 7.44, "asymmetry": 0.58, "Vzz_axis": "along c", "isotope": "69Ga", "quadrupole_coupling_size_MHz": 30.8, "highest_NQR_line_MHz": 16.2}, "Sn": {"Vzz_1e21_V_per_m2": 16.0, "asymmetry": 0.24}}}, "structure": {"cell": {"a": 4.138, "b": 4.179, "c": 4.331}, "sites": [["Sc", "1a", 0, 0, 0], ["Zn", "1g", 0, 0.5, 0.5], ["Ga", "1f", 0.5, 0.5, 0], ["Sn", "1d", 0.5, 0, 0.5]], "relaxed_in": "r²SCAN", "starting_structure": "a calculated one from the Alexandria database"}, "ground_state": {"method": "r²SCAN", "program": "dft", "energy_above_hull_meV_per_atom": 76, "magnetic_order": "none"}, "notes_on_the_results": {"notes": ["By Löwdin's projections, Ga's p orbital along the axis of Vzz holds 0.71 electrons, and the two across it 0.90 each on average. These counts move charge from anions to cations, so they compare only between sites with like neighbours, and to about 0.03 electron. In our tests an imbalance of under 0.2 electron followed the gradient poorly.", "At Sc, Zn and Sn, a coarser mesh of k-points may change the gradient by up to a quarter, or by 0.04 × 10²¹ V/m² where it is small."]}, "run_times": {"this_property": ["r²SCAN single point with electric field gradients, 2 runs (4 atoms): 13 s (5,096 k-points) and 23 s (12,996 k-points) on 16 vCPUs (AMD EPYC).", "r²SCAN single point (4 atoms, 2,904 k-points): 31 s on 4 vCPUs (AMD EPYC).", "Together these used 12 vCPU-minutes."]}}